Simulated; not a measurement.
{"material": "amorphous SiO₂/largely crystalline HfO₂ with an oxide layer of 50% Gd and 50% Y", "family": "dipole layers between amorphous silica and largely crystalline hafnia", "design": {"dopant": "Y", "codopant": "Gd", "share": 50}, "added_cations_1e14_per_cm2": {"Gd": 3.63, "Y": 3.63}, "method": "Learned potentials made this structure. NEP89 quenched the two films, and PET-MAD relaxed them, and then, with every mass set to 25 u, melted the middle of the stack at 5000 K, held it at 3200 K for 4.5 ps, cooled it to 1400 K in 9 ps and then to 100 K, and relaxed it. r²SCAN in VASP at 420 eV (PAW, Γ point, dipole correction) then relaxed it for up to 12 steps, towards 0.12 eV/Å. Atoms tagged 0 stayed where the potentials put them, and those tagged 2 moved as one body. A threshold shift is the vacuum step of a blank, which is the same stack with a layer of HfO₂, less this stack's. The learned potential is poor for open 4f shells, so it melted Y in place of Gd, and only the DFT relaxation tells the two apart. There Gd is trivalent, with its 4f electrons held in the core, so their levels are left out of the gap. Our DFT code has no PAW file of Eu, Gd or Yb with 4f in the core, so VASP calculated these cells. The undoped ones are our DFT code's.", "check_against_measurements": "This method missed its check: for six elements, differences between mean shifts were 0.32 V off, where 0.25 was allowed and predicting no change gives 0.44. That supports a large change's direction, and not its size. The other quantities are unchecked. Measured with Gd alone, in other stacks: about −0.35 V from a cap of unknown dose, though +0.11 V without the gate's silicon overlayer (Caraveo-Frescas et al., Applied Physics Letters, 2012). Measured with Y alone, in other stacks: −0.14 V for 0.1 nm of its oxide, and −0.22 V for 0.7 nm (Zheng et al., IEEE Transactions on Electron Devices, 2022).", "limits": "There is no silicon channel, gate metal or fixed charge, and the layer was put at the interface by hand. The potentials have no explicit long-range electrostatics. PET-MAD's energies favour large dipoles more than r²SCAN's do, so it probably exaggerates differences between layers. The slab's free faces can set its gap. The melt's height is fixed by an assumed volume for each oxide, which the added thickness mostly repeats.", "note": "This is one small glass. Its step scatters from glass to glass by 0.6 to 1.2 V, depending on the layer, so only the mean of many is a prediction. A state's shares are of its weight inside VASP's PAW spheres, and another division would give other shares.", "zero_of_the_shifts": "The blank only adds HfO₂ to HfO₂, which should shift nothing, yet its vacuum step lies 0.26 ± 0.05 V from that of the stack with no layer, for an unknown cause. So the zero of these shifts is unsure by about that much, and those from the blank were mostly more negative than the measured ones.", "threshold_shift_of_all_cells_V": {"mean": -0.5, "standard_error": 0.072, "cells": 128, "mean_from_the_stack_with_no_layer": -0.236}, "r2SCAN": {"vacuum_step_hafnia_less_silica_eV": -1.456, "slab_gap_eV": 3.93, "highest_filled_state_shares": {"O": 0.9, "Si": 0.0, "Hf": 0.07, "Y": 0.03, "Gd": 0.01}, "lowest_empty_state_shares": {"O": 0.14, "Si": 0.0, "Hf": 0.85, "Y": 0.0, "Gd": 0.01}, "threshold_shift_V": -0.137, "largest_force_left_eV_per_angstrom": 0.77, "dopants": {"Gd": {"effective_coordination_number": 5.46, "oxygen_bond_angstrom": 2.296, "share_of_its_oxygens_on_Si": 0.22, "share_of_its_oxygens_on_Hf": 0.74}, "Y": {"effective_coordination_number": 4.83, "oxygen_bond_angstrom": 2.26, "share_of_its_oxygens_on_Si": 0.35, "share_of_its_oxygens_on_Hf": 0.65}}, "Si_O_Si_bridges": 44, "oxygens_on_one_Si": 8, "O_O_bonds": 0}, "structure_from_the_learned_potentials": {"cell_angstrom": [10.5, 10.5, 29.0], "elements": "O O O Si O O Si O O Si Si Si O O Si Si O Si O Si O Si Si Si O O Si O Si O O O Si Si O O Si O O Si O O Si O O O O O O O O O O Si O Si Si O O Si O O O O O O O O Si O O O O O O O Hf Hf Hf Hf Hf Hf O Hf O Hf O O O O Hf O Hf O O O Hf O O Hf O O O O O O Hf Hf O O O O Hf Hf O O O O O O O O O O Hf O O O O O Hf Hf Hf Hf O Hf O Hf O O O O O Hf Y O O O O O Gd Y O Y Gd O O Gd O Y O Gd O O", "tags": "10010000100000111011110111110010001010000100001011110011000110000111010121122221211111121222112222112211111121212121211121222121221122221212122111111111111111111111", "positions_angstrom": [[0.568, 0.544, 12.569], [1.394, 6.51, 7.316], [8.62, 4.161, 5.058], [9.553, 6.015, 10.348], [8.257, 10.079, 8.598], [5.277, 7.773, 5.53], [3.845, 8.242, 6.098], [9.301, 0.424, 6.496], [4.916, 8.243, 10.15], [4.896, 7.31, 8.809], [1.675, 0.043, 8.684], [8.517, 4.153, 8.186], [9.757, 8.275, 7.23], [2.667, 0.768, 7.647], [8.187, 10.035, 10.216], [6.988, 2.359, 11.002], [5.606, 2.2, 11.966], [6.628, 7.547, 6.384], [4.504, 5.858, 9.429], [2.016, 0.334, 11.861], [4.109, 1.881, 9.785], [5.892, 8.492, 11.438], [4.367, 3.67, 6.101], [4.016, 9.43, 13.574], [9.562, 9.787, 11.009], [8.404, 6.55, 11.371], [7.151, 6.026, 12.262], [0.074, 8.434, 13.095], [2.022, 5.938, 5.933], [6.277, 7.185, 7.951], [7.236, 8.837, 10.666], [3.202, 4.806, 5.966], [3.911, 0.792, 6.636], [8.727, 9.536, 7.148], [6.453, 2.817, 9.502], [3.847, 7.892, 7.702], [9.893, 9.824, 12.642], [3.892, 2.138, 5.678], [4.679, 3.568, 7.69], [0.535, 7.675, 8.036], [0.061, 2.708, 6.227], [8.143, 3.116, 11.776], [7.195, 4.681, 5.729], [7.486, 8.92, 6.316], [1.434, 8.998, 8.28], [0.747, 5.16, 5.216], [8.637, 10.2, 13.614], [3.81, 9.864, 5.855], [10.35, 7.09, 9.412], [7.452, 0.833, 10.792], [3.724, 3.974, 11.213], [2.946, 1.643, 12.129], [7.202, 4.192, 7.266], [10.064, 4.243, 5.878], [3.538, 6.462, 11.831], [4.425, 5.425, 11.024], [5.148, 2.332, 8.619], [7.341, 6.294, 5.667], [0.371, 0.977, 8.483], [4.096, 2.423, 11.313], [2.005, 0.051, 10.265], [2.702, 7.331, 5.344], [9.688, 4.899, 7.329], [8.979, 2.593, 8.303], [5.714, 4.137, 5.251], [0.18, 5.407, 11.327], [5.999, 5.15, 11.505], [8.614, 4.94, 9.561], [9.943, 1.676, 7.351], [3.861, 7.998, 14.282], [5.21, 1.019, 7.632], [2.697, 9.539, 12.59], [9.943, 0.918, 23.942], [8.071, 6.955, 18.291], [2.918, 1.984, 19.867], [1.194, 3.311, 21.926], [2.946, 4.728, 22.407], [1.194, 2.066, 23.514], [8.2, 7.31, 23.517], [9.801, 5.69, 18.496], [6.446, 4.729, 22.406], [9.978, 0.539, 18.693], [3.439, 2.154, 16.983], [6.436, 5.72, 18.574], [8.37, 1.53, 18.022], [4.847, 3.285, 16.38], [9.903, 9.708, 20.309], [8.205, 8.56, 21.934], [6.353, 7.215, 20.026], [1.196, 5.839, 22.126], [9.947, 9.974, 22.42], [1.197, 8.56, 21.934], [1.123, 3.109, 19.745], [7.245, 7.013, 15.512], [9.95, 8.606, 23.896], [2.945, 8.608, 23.89], [8.195, 2.063, 23.512], [2.944, 3.361, 23.882], [4.41, 0.142, 14.523], [8.153, 5.168, 15.703], [9.944, 3.359, 23.887], [4.695, 0.59, 22.123], [6.255, 4.899, 16.478], [7.848, 5.288, 13.56], [3.001, 9.74, 20.246], [8.39, 9.539, 18.101], [4.796, 8.564, 19.683], [3.033, 5.757, 18.49], [4.697, 5.843, 22.119], [1.166, 4.692, 18.225], [6.443, 3.36, 23.878], [2.898, 4.519, 20.253], [2.943, 9.976, 22.416], [6.654, 0.493, 17.572], [2.95, 6.166, 23.935], [6.356, 4.452, 20.207], [8.197, 0.586, 22.128], [6.539, 9.709, 20.246], [9.994, 1.878, 20.178], [10.195, 7.264, 19.647], [2.945, 0.92, 23.938], [4.843, 6.936, 17.998], [1.193, 0.588, 22.129], [4.693, 3.316, 21.923], [6.445, 9.977, 22.415], [6.25, 1.863, 15.998], [6.447, 6.166, 23.934], [4.909, 9.894, 18.154], [8.201, 3.311, 21.926], [8.198, 5.839, 22.123], [8.121, 8.39, 19.797], [4.559, 3.093, 19.876], [4.694, 2.066, 23.508], [4.698, 7.312, 23.513], [9.946, 6.164, 23.939], [9.947, 4.726, 22.411], [5.943, 1.981, 18.984], [1.197, 7.311, 23.518], [2.576, 6.302, 16.651], [6.448, 8.608, 23.887], [2.848, 7.33, 19.647], [4.696, 8.565, 21.931], [6.443, 0.92, 23.936], [1.242, 8.561, 19.864], [1.57, 6.894, 12.565], [9.946, 4.478, 20.188], [4.559, 4.357, 18.247], [3.818, 4.475, 15.22], [5.3, 9.623, 12.453], [0.928, 1.829, 18.13], [1.3, 4.724, 15.767], [4.661, 6.552, 15.645], [1.036, 9.659, 18.2], [9.726, 4.091, 12.942], [6.528, 0.545, 14.148], [6.98, 9.88, 15.904], [9.838, 6.162, 16.452], [8.559, 8.468, 16.017], [1.012, 5.289, 13.813], [2.865, 0.544, 18.195], [8.21, 4.487, 18.03], [8.08, 2.96, 19.687], [6.291, 7.372, 12.559], [9.559, 3.836, 15.097]]}, "structure_after_r2SCAN": {"cell_angstrom": [10.5, 10.5, 29.0], "elements": "O O O Si O O Si O O Si Si Si O O Si Si O Si O Si O Si Si Si O O Si O Si O O O Si Si O O Si O O Si O O Si O O O O O O O O O O Si O Si Si O O Si O O O O O O O O Si O O O O O O O Hf Hf Hf Hf Hf Hf O Hf O Hf O O O O Hf O Hf O O O Hf O O Hf O O O O O O Hf Hf O O O O Hf Hf O O O O O O O O O O Hf O O O O O Hf Hf Hf Hf O Hf O Hf O O O O O Hf Y O O O O O Gd Y O Y Gd O O Gd O Y O Gd O O", "tags": "10010000100000111011110111110010001010000100001011110011000110000111010121122221211111121222112222112211111121212121211121222121221122221212122111111111111111111111", "positions_angstrom": [[0.487, 0.712, 12.459], [1.394, 6.51, 7.316], [8.62, 4.161, 5.058], [9.523, 6.1, 10.344], [8.257, 10.079, 8.598], [5.277, 7.773, 5.53], [3.845, 8.242, 6.098], [9.301, 0.424, 6.496], [4.881, 8.275, 10.121], [4.896, 7.31, 8.809], [1.675, 0.043, 8.684], [8.517, 4.153, 8.186], [9.757, 8.275, 7.23], [2.667, 0.768, 7.647], [8.163, 10.043, 10.207], [7.001, 2.392, 10.955], [5.596, 2.236, 11.907], [6.628, 7.547, 6.384], [4.444, 5.884, 9.413], [1.961, 0.492, 11.8], [4.103, 1.909, 9.781], [5.787, 8.532, 11.442], [4.367, 3.67, 6.101], [3.849, 9.601, 13.543], [9.562, 9.743, 10.961], [8.251, 6.744, 11.113], [7.167, 6.061, 12.089], [0.042, 8.588, 13.252], [2.022, 5.938, 5.933], [6.277, 7.185, 7.951], [7.143, 8.952, 10.753], [3.202, 4.806, 5.966], [3.911, 0.792, 6.636], [8.727, 9.536, 7.148], [6.462, 2.836, 9.467], [3.847, 7.892, 7.702], [9.907, 9.912, 12.562], [3.892, 2.138, 5.678], [4.679, 3.568, 7.69], [0.535, 7.675, 8.036], [0.061, 2.708, 6.227], [8.159, 3.097, 11.753], [7.195, 4.681, 5.729], [7.486, 8.92, 6.316], [1.434, 8.998, 8.28], [0.747, 5.16, 5.216], [8.643, 10.343, 13.481], [3.81, 9.864, 5.855], [10.367, 7.082, 9.382], [7.474, 0.872, 10.767], [3.689, 4.036, 11.167], [2.892, 1.78, 12.107], [7.202, 4.192, 7.266], [10.064, 4.243, 5.878], [3.554, 6.524, 11.847], [4.402, 5.468, 11.006], [5.148, 2.332, 8.619], [7.341, 6.294, 5.667], [0.371, 0.977, 8.483], [4.077, 2.505, 11.285], [2.015, 0.13, 10.242], [2.702, 7.331, 5.344], [9.688, 4.899, 7.329], [8.979, 2.593, 8.303], [5.714, 4.137, 5.251], [0.058, 5.61, 11.472], [6.002, 5.187, 11.364], [8.701, 4.894, 9.588], [9.943, 1.676, 7.351], [3.599, 8.15, 14.154], [5.21, 1.019, 7.632], [2.564, 9.711, 12.559], [10.173, 1.584, 23.225], [8.312, 7.543, 17.72], [3.089, 2.641, 18.983], [1.424, 3.977, 21.21], [3.176, 5.394, 21.691], [1.423, 2.732, 22.797], [8.429, 7.976, 22.8], [10.086, 6.358, 17.88], [6.675, 5.396, 21.69], [10.211, 1.201, 17.941], [3.501, 2.816, 15.916], [6.668, 6.374, 17.963], [8.522, 2.077, 17.415], [5.248, 3.727, 15.745], [10.156, 10.415, 19.607], [8.435, 9.226, 21.218], [6.548, 7.924, 19.356], [1.425, 6.505, 21.41], [10.176, 10.641, 21.703], [1.427, 9.226, 21.217], [1.338, 3.768, 19.079], [7.469, 7.314, 14.914], [10.179, 9.273, 23.18], [3.175, 9.275, 23.173], [8.425, 2.73, 22.795], [3.173, 4.027, 23.166], [4.265, 0.322, 14.464], [8.458, 5.532, 15.303], [10.174, 4.026, 23.171], [4.924, 1.256, 21.407], [6.575, 5.301, 16.106], [8.012, 5.326, 13.266], [3.214, 10.373, 19.596], [8.802, 10.118, 17.428], [4.898, 9.107, 18.942], [3.318, 6.267, 17.666], [4.926, 6.509, 21.402], [1.378, 5.316, 17.644], [6.672, 4.026, 23.161], [3.16, 5.189, 19.564], [3.173, 10.643, 21.7], [6.866, 0.85, 17.182], [3.18, 6.832, 23.219], [6.552, 5.093, 19.536], [8.427, 1.253, 21.411], [6.848, 10.425, 19.336], [10.292, 2.522, 19.437], [10.46, 7.971, 18.964], [3.174, 1.586, 23.222], [5.06, 7.441, 17.329], [1.422, 1.254, 21.412], [4.922, 3.982, 21.207], [6.674, 10.644, 21.699], [6.417, 2.167, 15.531], [6.676, 6.832, 23.218], [4.965, 10.457, 17.527], [8.43, 3.977, 21.209], [8.427, 6.506, 21.407], [8.406, 9.032, 19.108], [4.762, 3.69, 19.2], [4.923, 2.732, 22.791], [4.928, 7.979, 22.797], [10.175, 6.831, 23.223], [10.176, 5.392, 21.695], [6.071, 2.528, 18.33], [1.426, 7.978, 22.802], [3.067, 5.992, 15.746], [6.677, 9.274, 23.171], [2.973, 8.026, 18.634], [4.926, 9.231, 21.215], [6.672, 1.586, 23.22], [1.488, 9.295, 19.147], [1.734, 6.847, 12.956], [10.197, 5.15, 19.571], [4.73, 4.808, 17.558], [4.941, 4.674, 14.125], [5.163, 9.643, 12.45], [1.07, 2.631, 17.246], [1.602, 4.182, 15.571], [5.218, 6.748, 14.715], [1.312, 10.404, 17.478], [9.921, 3.952, 12.785], [6.458, 0.696, 13.856], [6.933, 10.087, 15.629], [10.028, 6.722, 15.864], [8.795, 8.865, 15.343], [1.352, 4.881, 13.571], [3.113, 1.198, 17.29], [8.554, 5.106, 17.474], [8.298, 3.574, 19.015], [6.184, 7.343, 12.53], [9.703, 3.993, 14.919]]}, "run_times": ["melt and quench of 2 cells with the learned potential PET-MAD, 64 runs (164 atoms): 1,919 to 4,267 s each on 4 vCPUs (AMD EPYC, Intel Xeon).", "r²SCAN relaxation in VASP, 128 runs (164 atoms): 941 to 3,904 s each on 16 vCPUs (AMD EPYC, Intel Xeon).", "HSE06 single point in VASP, 4 runs (164 atoms): 1,253 to 2,311 s each on 16 vCPUs (AMD EPYC, Intel Xeon)."]}